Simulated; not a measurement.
{"formula": "As2Se5", "space_group": "Fdd2", "property": "piezoelectric response", "method": {"name": "r²SCAN+rVV10, from the Berry phases and stresses of strained cells, the Born charges and the vibrations at Γ, at 0 K, with the response to a field in r²SCAN", "program": "dft", "known_error": "In our tests of r²SCAN on three crystals like wurtzite, d₃₃ was 2 to 20% from the measured one, and a soft crystal's coefficients, or those whose electrons' and atoms' parts largely cancel, can be much further off."}, "notes": ["The coefficients are the independent ones of one domain, in Voigt's notation, with x along a and y in the plane of a and b. e is for a held strain, and d for a free crystal. Both change sign in the inverted crystal.", "The remaining notes are on the crystal's structure and ground state.", "The gap in r²SCAN+rVV10 is typically 20 to 30% too narrow, by our tests."], "caution": "Some of these results are doubtful; see the notes after them.", "values": {"largest_longitudinal_e_C_per_m2": null, "largest_longitudinal_d_pC_per_N": null, "largest_shear_d_pC_per_N": null, "size_of_hydrostatic_d_pC_per_N": null, "largest_longitudinal_g_mV_m_per_N": null, "largest_thickness_coupling_k2_percent": null, "largest_shear_thickness_coupling_k2_percent": null, "largest_clamped_film_e31f_C_per_m2": null, "largest_harvesting_figure_GPa": null, "e_C_per_m2": null, "d_pC_per_N": null}, "structure": {"cell": {"a": 11.791, "b": 21.686, "c": 6.703}, "sites": [["As", "16b", 0.1293, 0.1135, 0], ["Se", "8a", 0, 0, 0.2806], ["Se", "16b", 0.0682, 0.1075, 0.6579], ["Se", "16b", 0.0903, 0.2555, 0.3228]], "relaxed_in": "r²SCAN+rVV10", "starting_structure": "a calculated one from the Open Quantum Materials Database"}, "ground_state": {"method": "r²SCAN+rVV10", "program": "dft", "energy_above_hull_meV_per_atom": 56, "magnetic_order": "none"}, "notes_on_the_results": {"notes": ["The numbers that follow are only as calculated, and are too unsure to count as results. With the atoms free, the lowest eigenvalue of the elastic constants, which counts a shear's constant twice, is 0.6 GPa, which is within its error of zero, so the calculation can't tell whether the crystal is mechanically stable.", "Piezoelectric stress coefficients, with x along a and y in the plane of a and b: e₁₅ = 0.02, e₂₄ = −0.09, e₃₁ = 0.17, e₃₂ = −0.03 and e₃₃ = −0.01 C/m². Strain coefficients, for a free crystal, as calculated but too unsure to count: d₁₅ = 1.3, d₂₄ = −12.8, d₃₁ = 36.0, d₃₂ = 47.9 and d₃₃ = −69.2 pC/N.", "Elastic constants, with the atoms free and no field: C₁₁ = 31.0, C₁₂ = 4.1, C₁₃ = 16.5, C₂₂ = 12.9, C₂₃ = 11.4, C₃₃ = 16.7, C₄₄ = 6.8, C₅₅ = 13.9 and C₆₆ = 7.8 GPa.", "The longitudinal e is largest in size along (x, y, z) = (0.00, 0.80, 0.60), at −0.08 C/m². Of that, −0.15 comes from the electrons with the atoms held, and +0.07 from the atoms' shifts, to which the vibration at 243 cm⁻¹ (51% Se and 49% As, by kinetic energy) gives +0.08.", "A plate's most nearly longitudinal thickness vibration has a coupling k² of up to 0.6%, with the plate's normal along (x, y, z) = (0.00, 0.88, 0.47). Along it, the static permittivity with the cell held is 7.0, and the stiffness against stretching is 17 GPa. A shear thickness vibration's k² is up to 1.8%, with the normal along (x, y, z) = (0.61, 0.00, 0.79). Its motion is along (x, y, z) = (−0.65, 0.00, 0.76), with an e of 0.06 C/m² in size and a stiffness at zero field of 3.1 GPa. The static permittivity along that normal is 7.1.", "In a film that its substrate holds in the plane, the transverse coefficient e₃₁,f, which is the charge on its faces for a stretch in the plane, is up to 0.18 C/m² in size, with the film's normal along (x, y, z) = (0.22, 0.00, 0.97). With that normal, e₃₁,f is +0.18 C/m² for a stretch along (x, y, z) = (0.97, 0.00, −0.22), against 0.00 for one across that. Of the +0.18, −0.29 comes from the electrons with the atoms held, and +0.47 from the atoms' shifts, to which the vibration at 227 cm⁻¹ (52% As and 48% Se, by kinetic energy) gives +0.35. The harvesting figure e₃₁,f²/ε is up to 0.58 GPa, with the normal along (x, y, z) = (0.15, 0.00, 0.99), where the film's relative permittivity is 6.5.", "The strain coefficients d are too unsure to count one by one, since together they would change by more than a quarter with C₁₁, C₂₂, … C₆₆ each 1 GPa stiffer and the vibrations stiffer by their likely error. Most of that change comes from the elastic constants. So stiffened, the largest longitudinal d would be 16.9 pC/N, a plate's largest voltage coefficient g would be 286 mV m/N and the largest shear coefficient would be 22.8 pC/N. The hydrostatic coefficient is too unsure to count as a result, since a small error in the forces would change it by more than a quarter. The least principal strain coefficient for a field along the polar axis is too unsure to count as a result, since a small error in the forces would change it by more than a quarter.", "Those oversensitive figures came out as follows: the largest longitudinal d 69.2 pC/N, a plate's largest g 1096.2 mV m/N, the largest shear coefficient 87.8 pC/N, the hydrostatic coefficient 14.7 pC/N and the least principal strain coefficient −47.9 pC/N.", "The remaining notes are on the crystal's structure and ground state.", "Another structure of this formula, one built by analogy with a form of P₂Se₅, in space group P2_1/c, made of separate As₂Se₅ molecules, lies 9 meV per atom below the crystal."]}, "run_times": {"this_property": ["r²SCAN+rVV10 finite-difference Γ-point phonons with their ground state (14 atoms, 48 k-points): 2.8 min on 16 vCPUs (AMD EPYC).", "r²SCAN DFPT permittivity and Born charges with their ground state (14 atoms, 48 k-points, further k-points of its own for the field's response): 3.4 min on 4 vCPUs (Intel Xeon).", "r²SCAN+rVV10 single point with Berry-phase polarisation, 7 runs (14 atoms, 5×5×5 k-mesh): 11 to 24 s each on 16 vCPUs (AMD EPYC), summing to 2.5 min.", "Together these used 97 vCPU-minutes."]}}